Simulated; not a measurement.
{"formula": "YMgAlSe4", "space_group": "Imma", "property": "refractive index and optical absorption", "method": {"name": "r²SCAN+rVV10 by independent particles, moved to HSE06's gap, without excitons, local fields, phonons or spin–orbit coupling", "program": "dft", "known_error": "In our tests on 54 crystals with direct gaps over 1.2 eV, it missed the refractive index measured below the gap by 3% on average, while Abbe numbers were about a quarter too high, and absorption near the edge was often only half the measured."}, "notes": ["The onsets share the error of HSE06's gap. In our tests on 150 semiconductors to which it gave 1 to 4 eV, HSE06 missed the measured gap by 0.3 eV on average, and was up to about 1 eV too narrow in ionic ones."], "caution": "Some of these results are doubtful; see the notes after them.", "structure": {"cell": {"a": 7.867, "b": 7.874, "c": 11.121}, "sites": [["Y", "4c", 0.25, 0.25, 0.25], ["Mg", "4a", 0, 0, 0], ["Al", "4e", 0, 0.25, 0.619], ["Se", "8h", 0, 0.0065, 0.7524], ["Se", "8i", 0.2408, 0.25, 0.9963]], "relaxed_in": "r²SCAN+rVV10", "starting_structure": "a calculated one from the Alexandria database"}, "values": {"refractive_index_at_long_wavelengths": 2.48, "electronic_permittivity": 6.16, "refractive_index_at_589_nm": 2.64, "refractive_index_at_589_nm_by_polarisation": {"along a": 2.69, "along b": 2.61, "along c": 2.62}, "birefringence_at_long_wavelengths": 0.019, "birefringence_at_589_nm": 0.083, "abbe_number": null, "onset_of_direct_absorption_at_1_per_μm_eV": 2.49, "onset_above_band_gap_eV": 1.09, "onset_of_direct_absorption_at_10_per_μm_eV": 3.37, "direct_absorption_at_589_nm_per_μm": 0.82, "efficiency_of_an_ideal_solar_cell_0.5_μm_thick_by_direct_absorption_percent": 18.6}, "ground_state": {"method": "r²SCAN+rVV10", "program": "dft", "energy_above_hull_meV_per_atom": 58, "magnetic_order": "none"}, "notes_on_the_results": {"notes": ["Every transition is moved up by 0.38 eV, which makes the least direct gap 1.40 eV, as in HSE06. That is also its band gap.", "The transition across r²SCAN+rVV10's least direct gap, at Γ, is weak: its Kane energy 2|p|²/m is 0.39 eV, as a mean over polarisations (0.22 along a, 0.00 along b and 0.96 along c). That is summed over the 2 transitions within about 0.03 eV of the lowest. The first transition at that point whose mean Kane energy is 1 eV or more lies 1.97 eV higher.", "Direct absorption that is under 1 per μm, but can still matter in a thick piece, begins at the least direct gap of 1.40 eV.", "Some polarisation reaches 1 per μm at 1.54 eV, and at 2.85 eV all of them do, a spread of 1.31 eV. By axis, it is first reached at 2.58 eV along a, 1.54 eV along b and 2.85 eV along c.", "Up to 8 eV, the mean ε₂, smoothed by 0.1 eV, has a peak of 8.5 at 7.0 eV.", "Light of 589 nm lies above the direct gap, so the index there is the real part of a complex one, which we haven't tested and which can change fast with the wavelength. The mean index rises by 0.1515 from 656 to 486 nm, for an Abbe number of 10.8, which doesn't count, since the crystal absorbs at or near those wavelengths.", "Sunlight (AM1.5G) offers 32.8 mA/cm² above the band gap of 1.40 eV, of which a film 500 nm thick on a mirror, with no reflection at its front, absorbs 18.6. With only the radiative loss of a perfect absorber with that gap, a film's efficiency would be 18.6%.", "Spin–orbit coupling, which is left out, narrows the least direct gap by 0.13 eV, and may move the onsets by as much.", "The remaining notes are on the crystal's structure and ground state.", "At its size, the gap in r²SCAN+rVV10 is typically 20 to 40% too narrow, by our tests, and can be under half the real one."]}, "run_times": {"this_property": ["HSE06 single point with band energies (14 atoms, 48 k-points, bands at 2 k-points): 24 s on 16 vCPUs (AMD EPYC).", "r²SCAN+rVV10 single point with independent-particle optics (14 atoms, 48 k-points, 162 bands, k·p interpolation between the k-points): 85 s on 4 vCPUs (AMD EPYC).", "r²SCAN+rVV10 single point with independent-particle optics (14 atoms, 48 k-points, 1 k-point for the optics, 32 empty bands): 35 s on 4 vCPUs (AMD EPYC).", "Together these used 14 vCPU-minutes."]}}